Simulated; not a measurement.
{"formula": "CuSbAs2", "space_group": "I-42d", "property": "relaxed structure and formation energy", "method": {"name": "r²SCAN+rVV10", "program": "dft", "known_error": "On compounds with a large volume per atom in our tests, it missed measured formation enthalpies by 0.06 eV per atom and volumes by 1.7% on average. Its competing phases and elements may have used any of our builds. Put on one zero, their energies agreed within 0.13 meV per atom in nine of ten, but about one magnetic run in fifty ended in another state."}, "notes": ["A learned potential took the relaxation's first steps, and DFT finished it. No distortion of lower symmetry was looked for, except any that an order of spins or orbitals brings, so the crystal may be unstable against one.", "The values with spin–orbit coupling rest on a further run, with no atom moved. All the others leave it out.", "The hull is built from a list of measured and predicted phases of these elements, in the same method. Most of those were relaxed by a learned potential and then loosely by DFT, which in a few left the potential's cell as it was.", "In our tests the cohesive energies of 22 transition metals missed by 0.4 eV per atom on average, and a compound carries its elements' errors in proportion.", "The states at the Fermi level are averaged over about 0.1 eV.", "The formation energy is relative to fcc Cu, rhombohedral Sb and grey As.", "Our list of phases has no other structure of this formula, so none was compared."], "values": {"formation_energy_eV_per_atom": 0.061, "energy_above_hull_meV_per_atom": 67, "cohesive_energy_eV_per_atom": 3.2, "band_gap_eV": 0.0, "states_at_fermi_level_per_eV_per_atom": 0.09, "unenhanced_sommerfeld_coefficient_mJ_per_K2_per_mol_of_atoms": 0.21, "density_g_per_cm3": 5.83, "volume_Å3_per_atom": 23.86, "magnetic_order": "none", "formation_energy_with_spin_orbit_eV_per_atom": 0.062, "band_gap_with_spin_orbit_eV": 0.0, "states_at_fermi_level_with_spin_orbit_per_eV_per_atom": 0.09, "dimensions_of_bonding": 3, "is_polar": false, "nearest_neighbours_Å": {"Cu–As": 2.36, "Sb–As": 2.65}, "neighbours": {"Cu": "4 As at 2.36 Å [CuAs₄ tetrahedron, angles 104 to 112°]", "Sb": "4 As at 2.65 Å [SbAs₄ tetrahedron, angles 107 to 114°]", "As": "2 Cu at 2.36 Å (120° apart) and 2 Sb at 2.65 Å"}, "lowest_mixture_of_other_formulas": [{"formula": "SbAs", "space_group": "R3m", "share_of_atoms": 0.5, "formation_energy_eV_per_atom": -0.011, "structure_is_from": "the Materials Project"}, {"formula": "As", "share_of_atoms": 0.25}, {"formula": "Cu", "share_of_atoms": 0.25}], "energy_above_that_mixture_meV_per_atom": 67}, "structure": {"cell": {"a": 5.745, "c": 11.568}, "sites": [["Cu", "4a", 0, 0, 0], ["Sb", "4b", 0, 0, 0.5], ["As", "8d", 0.2059, 0.25, 0.125]], "relaxed_in": "r²SCAN+rVV10", "before_relaxation": {"source": "a calculated one from the Alexandria database", "space_group": "I-42d", "cell": {"a": 5.832, "c": 11.794}, "sites": [["Cu", "4a", 0, 0, 0], ["Sb", "4b", 0, 0, 0.5], ["As", "8d", 0.205, 0.25, 0.125]]}}, "notes_on_the_results": {"notes": ["Through its 4 As, Cu shares corners with 4 Cu (Cu–As–Cu 120°) and 8 Sb. Through its 4 As, Sb shares corners with 8 Cu and 4 Sb (Sb–As–Sb 101°).", "No moments survive from a start with parallel spins.", "It has no gap, as the valence and conduction bands overlap, by at least 0.31 eV.", "With spin–orbit coupling it has no gap, as the valence and conduction bands overlap by at least 0.40 eV. Without it there is none, as they overlap by at least 0.31 eV. The two overlaps come from different k-points, so a change in them needn't all be the coupling's."]}, "run_times": {"relaxation_and_ground_state": ["The learned potential PET-MAD, first guess at the structure, which DFT may not use (8 atoms): 9 s on 4 vCPUs (Intel Xeon).", "r²SCAN+rVV10 single point, 4 runs (8 atoms): from 10 s (200 k-points, light settings) to 20 s (432 k-points) on 4 vCPUs (AMD EPYC), summing to 62 s.", "r²SCAN+rVV10 relaxation (8 atoms, 200 k-points, 5 steps): 8 s on 16 vCPUs (AMD EPYC).", "r²SCAN+rVV10 single point with band energies, 2 runs (8 atoms, 245 k-points): 11 s (bands at 105 k-points) and 41 s (bands at 336 k-points) on 16 vCPUs.", "r²SCAN+rVV10 single point with band energies, 2 runs (8 atoms, 245 k-points, bands at 10 k-points): 12 to 14 s each on 4 vCPUs (AMD EPYC).", "r²SCAN+rVV10 single point with density of states (8 atoms, 5×5×5 k-mesh, 10×10×10 k-mesh for the density of states): 8 s on 16 vCPUs (AMD EPYC).", "r²SCAN+rVV10+SOC single point with density of states (8 atoms, 5×5×5 k-mesh, 10×10×10 k-mesh for the density of states): 28 s on 16 vCPUs (AMD EPYC).", "r²SCAN+rVV10+SOC single point with band energies (8 atoms, 5×5×5 k-mesh, bands at 10 k-points): 15 s on 16 vCPUs (AMD EPYC).", "Together these used 36 vCPU-minutes."]}}